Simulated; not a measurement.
{"formula": "Rb3K2NaI6", "space_group": "C2/m", "property": "electric field gradients and quadrupole couplings", "method": {"name": "r²SCAN+rVV10", "program": "dft", "known_error": "In our tests on 74 crystals, 83 quadrupole couplings of various elements lay typically 10% from the measured ones, and within 25% four times in five, though small ones can be far off."}, "notes": ["The gradients are for atoms at rest. Vzz is the tensor's principal value of largest size. A coupling is the size of eQVzz/h, for the isotope's tabulated quadrupole moment Q (Stone, IAEA, INDC(NDS)-0833, 2021). A site's number counts its element's sites in the structure's order.", "Spin–orbit coupling is left out, which can move the gradients at and beside I. In our tests it moved some heavy elements' by next to nothing, and Bi's in Bi₂Se₃ by over half.", "The remaining notes are on the crystal's structure and ground state.", "The gap of a halide in r²SCAN+rVV10 is typically 25 to 35% too narrow, by our tests.", "With spin–orbit coupling a gap in r²SCAN+rVV10 is usually too narrow, so it needn't be nearer the real one than the gap without."], "values": {"sites": {"Rb1": {"Vzz_1e21_V_per_m2": -1.74, "asymmetry": 0.45, "isotope": "87Rb", "quadrupole_coupling_size_MHz": 5.62, "highest_NQR_line_MHz": 2.9}, "Rb2": {"Vzz_1e21_V_per_m2": -1.23, "asymmetry": 0.16, "isotope": "87Rb", "quadrupole_coupling_size_MHz": 3.98, "highest_NQR_line_MHz": 2.0}, "K": {"Vzz_1e21_V_per_m2": 0.43, "asymmetry": 0.07, "isotope": "39K", "quadrupole_coupling_size_MHz": 0.626, "highest_NQR_line_MHz": 0.313}, "Na": {"Vzz_1e21_V_per_m2": 0.041, "asymmetry": 0.75, "isotope": "23Na", "quadrupole_coupling_size_MHz": 0.102, "highest_NQR_line_MHz": 0.056}, "I1": {"Vzz_1e21_V_per_m2": 3.15, "asymmetry": 0.4, "Vzz_axis": "along its bonds to Na and Rb", "isotope": "127I", "quadrupole_coupling_size_MHz": 52.4, "highest_NQR_line_MHz": 15.3}, "I2": {"Vzz_1e21_V_per_m2": 3.22, "asymmetry": 0.25, "Vzz_axis": "along its bonds to Na and Rb", "isotope": "127I", "quadrupole_coupling_size_MHz": 53.6, "highest_NQR_line_MHz": 15.9}}}, "structure": {"cell": {"a": 8.623, "b": 14.921, "c": 8.679, "beta": 109.38}, "sites": [["Rb", "2a", 0, 0, 0], ["Rb", "4g", 0, 0.3284, 0], ["K", "4h", 0, 0.1653, 0.5], ["Na", "2d", 0, 0.5, 0.5], ["I", "4i", 0.2591, 0, 0.7329], ["I", "8j", 0.2351, 0.3404, 0.7281]], "relaxed_in": "r²SCAN+rVV10", "starting_structure": "a calculated one from the Alexandria database"}, "ground_state": {"method": "r²SCAN+rVV10", "program": "dft", "energy_above_hull_meV_per_atom": 11, "magnetic_order": "none"}, "notes_on_the_results": {"notes": ["By Löwdin's projections, I1's p orbital along the axis of Vzz holds 1.91 electrons, and the two across it 1.92 each on average; I2's p orbital along the axis of Vzz holds 1.91 electrons, and the two across it 1.92 each on average. These counts move charge from anions to cations, so they compare only between sites with like neighbours, and to about 0.03 electron. In our tests an imbalance of under 0.2 electron followed the gradient poorly."]}, "run_times": {"this_property": ["r²SCAN+rVV10 single point with electric field gradients (12 atoms, 84 k-points): 21 s on 16 vCPUs (Intel Xeon).", "r²SCAN+rVV10 single point (12 atoms, 84 k-points): 27 s on 16 vCPUs (Intel Xeon).", "Together these used 13 vCPU-minutes."]}}